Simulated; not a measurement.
{"film": "amorphous In–Ga oxide (In:Ga = 1:5)", "defect": "none", "method": "Plane-wave PAW DFT in VASP 6.6.1, with the potentials In_d, Ga_d_GW, Zn, O and H, at 450 eV, in a periodic amorphous cell of about 72 metal atoms, made self-consistent at the one k-point (¼, ¼, ¼). Each run begins with a rough one in PBEsol, which in a charged cell gives a BRMIX warning, as it starts from neutral atoms. Every run is a single point at a structure that r²SCAN relaxed in our DFT code, in a cell that a learned potential had quenched. The O K edge is the absorption of X-rays by one O's 1s electron, in the dipole approximation, as the mean of three polarisations. The cell is made self-consistent, without spin, with a whole 1s electron or half of one taken from that O and from the cell, in the meta-GGA r²SCAN or LAK. With that density held, the empty levels are found at four special k-points. A line's energy is its level, plus the cost in total energy of the whole hole in the same functional, plus one constant for each method, which puts crystalline ZnO's highest peak at 537.6 eV, the median of seven published spectra, which span 1.1 eV. Lines are Gaussians, 1 eV wide at half height, and there are no vibrations or excitations of a second electron. Everything is for 528 to 548 eV. The edge is where the cross-section first reaches 0.25 Mb, the mean energy is weighted by it, and a peak is a maximum that stands out by 3% of the highest. An initial-state shift is the depth of r²SCAN's 1s level with no hole, less the mean in the perfect cell. The O were drawn at random. In, Ga and Zn count as bonded to O within 2.65, 2.35 and 2.5 Å, and to H within 2.45, 2.2 and 2.25, and H to O within 1.3.", "film's_making": "The film is modelled by 8 cubic, periodic and stoichiometric cells of 180 atoms, with no surface and no hydrogen of their own. A learned potential cooled each from a melt, at 10 K/ps from 1,900 to 700 K, at no pressure. r²SCAN relaxed the cells to zero pressure, though a cube keeps a shear stress of about 1 GPa, and aged them: it put a vacancy (neutral, and +2) or a proton at each O, or a hydride beside each metal atom, relaxed, undid that and relaxed again, and kept any form that was over 0.04 eV lower with no O–O or metal–metal bond. A wider search can still find lower ones. A sputtered or ALD film isn't made so, and its structure may differ.", "known_errors": "At three sites in r²SCAN with a whole hole, a 3×3×3 mesh in place of the four k-points changed the cross-section by 1% on average, and moved the edge and peaks by at most 0.1 eV, though a faint peak can come or go. No larger cell was tried, and no second code has repeated a spectrum.", "lab_check": "Six measured peaks of crystalline β-Ga₂O₃, In₂O₃ and Mg(OH)₂ were compared with our nearest ones. On the scale that we had fixed beforehand, from the highest peaks of ZnO and MgO, r²SCAN's with a whole hole were 1.0 eV off on average, or 30% of the peaks' spacing, which misses our bar of 15%. That matched different peaks of MgO, so after seeing the spectra we set the scale here on ZnO alone. On it the miss is 0.5 eV (15%) with a whole hole in either functional, which is no fresh test. Half a hole does as well on the oxides, but gives no separate first peak in the hydroxide. The heights weren't checked, and we found no measured spectrum of a film like these or of a defect.", "summary_of": "O K edges", "density_g/cm³": 5.5, "cells": 8, "the edge of an O drawn at random, in eV": {"values": 64, "mean": {"r²SCAN, whole hole": 532.6, "r²SCAN, half a hole": 532.69, "LAK, whole hole": 532.55}, "standard_deviation": {"r²SCAN, whole hole": 0.46, "r²SCAN, half a hole": 0.52, "LAK, whole hole": 0.49}, "least": {"r²SCAN, whole hole": 530.98, "r²SCAN, half a hole": 530.89, "LAK, whole hole": 530.79}, "most": {"r²SCAN, whole hole": 533.24, "r²SCAN, half a hole": 533.47, "LAK, whole hole": 533.19}, "mean_by_the_atom's_neighbours,_or_for_a_hydroxyl's_H_by_its_O's": {"Ga3 (37 values)": {"r²SCAN, whole hole": 532.79, "r²SCAN, half a hole": 532.93, "LAK, whole hole": 532.74}, "InGa2 (21 values)": {"r²SCAN, whole hole": 532.37, "r²SCAN, half a hole": 532.4, "LAK, whole hole": 532.33}}}, "the mean energy of an O drawn at random, in eV": {"values": 64, "mean": {"r²SCAN, whole hole": 538.84, "r²SCAN, half a hole": 539.27, "LAK, whole hole": 538.82}, "standard_deviation": {"r²SCAN, whole hole": 0.27, "r²SCAN, half a hole": 0.29, "LAK, whole hole": 0.28}, "least": {"r²SCAN, whole hole": 538.27, "r²SCAN, half a hole": 538.74, "LAK, whole hole": 538.21}, "most": {"r²SCAN, whole hole": 539.71, "r²SCAN, half a hole": 540.2, "LAK, whole hole": 539.71}, "mean_by_the_atom's_neighbours,_or_for_a_hydroxyl's_H_by_its_O's": {"Ga3 (37 values)": {"r²SCAN, whole hole": 538.95, "r²SCAN, half a hole": 539.41, "LAK, whole hole": 538.93}, "InGa2 (21 values)": {"r²SCAN, whole hole": 538.67, "r²SCAN, half a hole": 539.1, "LAK, whole hole": 538.65}}}, "film's_spectrum,_as_the_mean_of_64_O": {"cross-section_in_Mb_at_every_0.5_eV_from_528_eV": {"r²SCAN, whole hole": "0.00 0.00 0.00 0.00 0.00 0.00 0.02 0.05 0.11 0.22 0.41 0.68 0.97 1.12 1.06 0.91 0.81 0.77 0.76 0.77 0.76 0.76 0.75 0.73 0.69 0.64 0.59 0.54 0.49 0.44 0.40 0.38 0.37 0.37 0.36 0.35 0.34 0.34 0.34 0.34 0.34", "r²SCAN, half a hole": "0.00 0.00 0.00 0.00 0.00 0.01 0.03 0.06 0.12 0.21 0.34 0.52 0.75 0.94 1.02 1.00 0.94 0.89 0.88 0.90 0.90 0.90 0.92 0.92 0.89 0.85 0.79 0.73 0.66 0.58 0.53 0.49 0.47 0.46 0.44 0.42 0.41 0.40 0.40 0.39 0.39", "LAK, whole hole": "0.00 0.00 0.00 0.00 0.00 0.01 0.02 0.05 0.11 0.23 0.42 0.68 0.95 1.08 1.03 0.90 0.80 0.75 0.74 0.73 0.72 0.71 0.71 0.70 0.66 0.62 0.57 0.52 0.48 0.43 0.40 0.38 0.37 0.36 0.36 0.34 0.33 0.33 0.33 0.33 0.33"}, "peaks_in_eV_(and_Mb)": {"r²SCAN, whole hole": "534.6 (1.12)", "r²SCAN, half a hole": "535.1 (1.02), 539.2 (0.92)", "LAK, whole hole": "534.6 (1.08)"}, "edge_eV": {"r²SCAN, whole hole": 532.6, "r²SCAN, half a hole": 532.68, "LAK, whole hole": 532.56}, "mean_energy_eV": {"r²SCAN, whole hole": 538.85, "r²SCAN, half a hole": 539.28, "LAK, whole hole": 538.82}}}